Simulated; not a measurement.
{"formula": "Sc5Ir4Sn", "space_group": "P4/mmm", "property": "optical response and colour of a metal", "method": {"name": "r²SCAN", "program": "dft", "known_error": "In our tests on 21 metals, its reflectance near 633 nm missed the measured one by 4 percentage points in the median, but by 19 to 28 in copper, TiN and AuAl₂, and in an earlier test by 38 in VN."}, "notes": ["The spectrum is that of independent particles, without local fields or spin–orbit coupling. The free electrons' damping isn't calculated, but taken as 0.1 eV. The transitions between bands are smeared by 0.1 eV, and their lifetimes, which would smooth peaks and dips, are left out.", "A reflectance is a flat surface's at normal incidence, and the colour is that of its mirror reflection in daylight. They and ε are means over polarisations. The film is free-standing and has that mean ε, and the sunlight is AM1.5G. The sphere is far smaller than the wavelength, and a value for a range is a mean over photon energy.", "The lowest plasmon is taken as the first energy at which ε₁ rises through zero with an ε₂ under 2, or under 5 if that zero is sharp. The strongest peak of energy loss can lie far higher. Over 8 eV ε₁ often grazes zero, so the plasmon can be many eV wide, and another zero could have counted. Its energy hasn't been tested against measurement."], "values": {"unscreened_plasma_energy_of_free_electrons_eV": 3.76, "least_unscreened_plasma_energy_over_polarisations_eV": 3.67, "polarisation_of_plasmon_and_onset": "none, as they are those of the mean ε", "lowest_plasmon_eV": 12.83, "interband_onset_eV": null, "reflectance_percent": {"450 nm": 40, "550 nm": 53, "633 nm": 62, "650 nm": 62}, "permittivity_at_633_nm": {"ε1": -6.9, "ε2": 18}, "interband_ε2": {"0.5 eV": 54, "0.75 eV": 42, "1 eV": 46, "1.25 eV": 50, "1.5 eV": 37, "2 eV": 17, "3 eV": 11, "5 eV": 16}, "plasmonic_quality_−ε1/ε2_at_633_nm": 0.38, "colour_CIELAB": {"L*": 78, "a*": 2, "b*": 14, "C*": 14}, "sunlight_absorbed_by_an_opaque_piece_percent": 41, "daylight_through_a_10_nm_film_percent": 29, "width_of_hyperbolic_range_eV": 0.0, "absorption_of_a_small_sphere_in_water_um2_per_um3": {"400 to 700 nm": 18, "700 to 1350 nm": 3.6}, "mean_interband_ε2_from_800_to_2500_nm": 46}, "structure": {"cell": {"a": 3.151, "c": 18.039}, "sites": [["Sc", "1a", 0, 0, 0], ["Sc", "2g", 0, 0, 0.1836], ["Sc", "2g", 0, 0, 0.3687], ["Ir", "2h", 0.5, 0.5, 0.0921], ["Ir", "2h", 0.5, 0.5, 0.2785], ["Sn", "1d", 0.5, 0.5, 0.5]], "relaxed_in": "r²SCAN", "starting_structure": "a calculated one from the Alexandria database"}, "ground_state": {"method": "r²SCAN", "program": "dft", "energy_above_hull_meV_per_atom": 17, "magnetic_order": "none"}, "notes_on_the_results": {"notes": ["The free electrons' plasma energy is 3.76 eV (3.8 across c and 3.7 along c). The mean ε₁ first rises through zero at 0.62 eV, but with an ε₂ of 55 that is too damped to count as a plasmon. The lowest zero that is sharp, or has little loss, is the plasmon at 12.83 eV.", "Up to 8 eV, the mean ε₂ of the transitions between bands has local peaks of 55 at 0.5 eV, 50 at 1.2 eV and 18 at 4.6 eV. It is already over 1 at 0.3 eV, the lowest energy that is looked at, so no onset is given. A clear window, in which it stays under 1 just above the plasmon, is looked for only where the plasmon lies under 5 eV.", "At 633 nm, by axis, ε is −4.1 + 20i across c and −13 + 15i along c. Depending on the polarisation, it reflects 58% across c and 69% along c, a contrast of 12 points by the unrounded values.", "Between 0.5 and 5 eV, a small sphere of it in water absorbs with its most prominent peak at 2.56 eV, where its cross-section for each volume is 22 μm² per μm³ and ε is 0.96 + 7.4i for the polarisation that absorbs most. By 5 eV that cross-section has risen further, to 34. The sphere's plasmon needs ε₁ near −3.5 and a small ε₂.", "From 4.41 eV to 4.77 eV, ε₁ is negative for one polarisation and positive for another, and that is the widest of several such stretches. But to count as hyperbolic it has to be larger in size than ε₂ in both, and no such range is 0.05 eV wide. Within that stretch it comes nearest at 4.62 eV, where ε is −2.2 + 17i across c and 3.1 + 22i along c."]}, "run_times": {"this_property": ["r²SCAN single point with independent-particle optics (10 atoms, 392 k-points, 168 bands, k·p interpolation between the k-points): 2.8 min on 4 vCPUs (AMD EPYC)."]}}